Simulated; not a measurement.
{"material": "amorphous SiO₂/largely crystalline HfO₂ with an oxide layer of 75% V and 25% W", "family": "dipole layers between amorphous silica and largely crystalline hafnia", "design": {"dopant": "W", "codopant": "V", "share": 75}, "added_cations_1e14_per_cm2": {"V": 5.44, "W": 1.81}, "method": "Learned potentials made this structure. NEP89 quenched the two films, and PET-MAD relaxed them, and then, with every mass set to 25 u, melted the middle of the stack at 5000 K, held it at 3200 K for 4.5 ps, cooled it to 1400 K in 9 ps and then to 100 K, and relaxed it. r²SCAN at 500 eV (PAW, Γ point, dipole correction) then relaxed it for up to 12 steps, towards 0.12 eV/Å. Atoms tagged 0 stayed where the potentials put them, and those tagged 2 moved as one body. The undoped stacks' and crystalline oxides' values were calculated beforehand in the DFT code, with the same PAW files. A threshold shift is the vacuum step of a blank, which is the same stack with a layer of HfO₂, less this stack's.", "check_against_measurements": "This method missed its check: for six elements, differences between mean shifts were 0.32 V off, where 0.25 was allowed and predicting no change gives 0.44. That supports a large change's direction, and not its size. The other quantities are unchecked. No measured shift was compared for V. No measured shift was compared for W.", "limits": "There is no silicon channel, gate metal or fixed charge, and the layer was put at the interface by hand. The potentials have no explicit long-range electrostatics. PET-MAD's energies favour large dipoles more than r²SCAN's do, so it probably exaggerates differences between layers. The slab's free faces can set its gap. The melt's height is fixed by an assumed volume for each oxide, which the added thickness mostly repeats.", "note": "This is one small glass. Its step scatters from glass to glass by 0.6 to 1.2 V, depending on the layer, so only the mean of many is a prediction. A state's shares are as the DFT code divides it among the atoms, and another division would give other shares.", "zero_of_the_shifts": "The blank only adds HfO₂ to HfO₂, which should shift nothing, yet its vacuum step lies 0.26 ± 0.05 V from that of the stack with no layer, for an unknown cause. So the zero of these shifts is unsure by about that much, and those from the blank were mostly more negative than the measured ones. This layer's mean shift is negative from the blank and positive from the stack with no layer, so the calculation doesn't show which way it moves a threshold.", "threshold_shift_of_all_cells_V": {"mean": -0.19, "standard_error": 0.072, "cells": 119, "mean_from_the_stack_with_no_layer": 0.081}, "r2SCAN": {"vacuum_step_hafnia_less_silica_eV": -0.254, "slab_gap_eV": 1.391, "highest_filled_state_shares": {"Si": 0.0, "O": 0.95, "Hf": 0.04, "W": 0.0, "V": 0.0}, "lowest_empty_state_shares": {"Si": 0.01, "O": 0.26, "Hf": 0.01, "W": 0.03, "V": 0.7}, "threshold_shift_V": -1.372, "largest_force_left_eV_per_angstrom": 0.117, "dopants": {"V": {"effective_coordination_number": 3.79, "oxygen_bond_angstrom": 1.727, "share_of_its_oxygens_on_Si": 0.24, "share_of_its_oxygens_on_Hf": 0.68}, "W": {"effective_coordination_number": 4.35, "oxygen_bond_angstrom": 1.809, "share_of_its_oxygens_on_Si": 0.0, "share_of_its_oxygens_on_Hf": 0.78}}, "Si_O_Si_bridges": 43, "oxygens_on_one_Si": 10, "O_O_bonds": 0}, "structure_from_the_learned_potentials": {"cell_angstrom": [10.5, 10.5, 30.0], "elements": "Si Si O O Si O O Si O Si Si Si O O O O Si Si O O O O Si O O O O O Si O Si O O O O O Si O Si O Si O O O O O O O O O Si O Si Si Si Si O Si O O O O O Si Si O O O O O O Si O O O O O O Hf O O O O O Hf O O Hf O Hf O O Hf O O O Hf Hf O Hf Hf O O Hf O O O O Hf Hf O Hf Hf Hf O O O O Hf O O O O O O O Hf O Hf Hf O O Hf O O O O Hf Hf Hf O Hf O O W O V O O O O O V O O O O O O O O O O O O O W V V V O O V", "tags": "10011110111001011101001010100101101010011100011111101000111000010011101011221221211222222111112112122221121222212121111222111111212221212121112211111111111111111111111111111", "positions_angstrom": [[6.744, 5.397, 12.945], [10.06, 7.42, 6.169], [2.42, 7.739, 7.307], [3.704, 8.322, 9.687], [8.192, 2.443, 11.08], [0.652, 3.401, 9.405], [6.065, 5.821, 9.579], [6.4, 3.985, 6.715], [4.392, 1.917, 11.893], [2.791, 1.646, 11.749], [6.275, 4.3, 20.247], [7.18, 6.887, 5.862], [9.618, 8.591, 7.221], [4.466, 8.468, 12.246], [2.889, 2.609, 8.231], [0.652, 9.55, 9.855], [0.482, 3.541, 11.017], [7.47, 4.995, 9.352], [6.654, 5.325, 5.773], [0.132, 5.096, 11.376], [2.307, 5.9, 5.512], [6.117, 7.909, 5.132], [4.904, 5.297, 10.601], [0.992, 3.598, 6.705], [4.173, 4.071, 9.87], [8.722, 7.001, 5.303], [9.903, 7.654, 11.36], [6.251, 1.048, 8.279], [8.091, 9.01, 7.585], [5.679, 4.829, 11.894], [3.432, 8.661, 8.157], [2.324, 0.955, 10.367], [7.009, 9.477, 19.456], [0.709, 1.144, 8.153], [7.617, 3.774, 10.399], [4.889, 4.062, 7.285], [9.366, 6.128, 11.225], [2.571, 5.163, 7.986], [4.986, 8.916, 5.757], [1.933, 8.136, 11.655], [1.604, 0.173, 9.133], [8.248, 1.259, 9.99], [0.806, 8.001, 5.265], [0.138, 6.085, 6.93], [6.625, 2.439, 6.134], [7.525, 4.641, 21.266], [5.958, 0.172, 10.745], [8.212, 5.762, 12.344], [7.252, 8.636, 12.26], [8.706, 5.978, 9.734], [3.432, 7.828, 11.183], [2.778, 10.134, 8.15], [0.509, 8.833, 11.319], [1.266, 2.675, 8.04], [3.678, 4.028, 8.351], [6.469, 0.862, 6.654], [3.71, 6.252, 11.096], [5.779, 1.071, 12.098], [6.622, 4.175, 14.004], [7.447, 4.266, 7.914], [7.717, 10.283, 6.598], [4.834, 8.659, 7.363], [3.55, 8.438, 5.07], [7.012, 0.329, 9.525], [1.484, 5.181, 6.76], [7.299, 7.582, 7.348], [9.715, 2.674, 11.581], [7.706, 9.435, 9.089], [7.102, 2.016, 12.214], [5.354, 0.035, 5.729], [6.096, 6.71, 13.665], [2.321, 7.546, 5.692], [2.539, 0.894, 21.325], [3.654, 3.655, 14.391], [3.625, 4.377, 24.879], [6.07, 7.872, 24.926], [5.178, 10.158, 17.213], [6.39, 6.12, 23.114], [7.507, 0.872, 23.394], [9.75, 4.565, 17.581], [3.669, 6.116, 22.918], [5.339, 5.691, 20.222], [2.294, 7.875, 21.298], [8.924, 9.619, 22.917], [7.508, 4.371, 23.4], [8.878, 7.872, 24.875], [3.624, 0.872, 24.869], [2.259, 7.869, 23.396], [6.065, 0.867, 24.919], [1.371, 4.215, 18.71], [8.155, 6.305, 19.346], [4.635, 0.518, 19.756], [8.683, 9.613, 20.817], [7.64, 7.807, 21.328], [8.872, 0.874, 24.871], [10.312, 0.141, 20.465], [8.176, 2.995, 18.028], [10.172, 6.119, 24.503], [2.261, 9.354, 19.077], [2.259, 4.371, 23.4], [4.924, 9.618, 24.498], [6.389, 2.622, 23.112], [1.144, 9.62, 23.116], [6.398, 7.44, 19.655], [10.091, 9.163, 17.818], [6.069, 4.367, 24.93], [0.9, 1.754, 14.343], [8.918, 2.625, 22.918], [4.921, 6.118, 24.506], [2.255, 0.872, 23.399], [3.668, 2.628, 22.92], [0.922, 8.028, 18.899], [7.51, 7.869, 23.4], [3.381, 2.666, 20.619], [1.14, 6.119, 23.109], [1.641, 3.79, 16.708], [9.549, 1.371, 17.47], [5.319, 4.932, 16.147], [9.994, 1.987, 21.049], [8.876, 4.377, 24.876], [3.672, 9.617, 22.914], [1.138, 2.62, 23.109], [2.114, 8.949, 14.41], [7.964, 0.868, 21.349], [3.209, 3.611, 18.885], [4.645, 8.08, 20.4], [6.439, 0.217, 15.539], [10.222, 4.548, 14.74], [10.171, 9.619, 24.505], [3.398, 6.262, 20.737], [0.82, 7.868, 24.926], [0.815, 0.872, 24.927], [4.921, 2.62, 24.505], [5.308, 3.122, 20.713], [0.819, 4.368, 24.926], [1.986, 6.192, 19.181], [3.628, 7.87, 24.868], [3.33, 9.631, 20.701], [10.17, 2.62, 24.503], [6.128, 6.842, 15.946], [2.663, 4.462, 21.327], [1.611, 3.784, 14.844], [6.395, 9.618, 23.106], [8.918, 6.122, 22.917], [2.323, 7.431, 15.35], [6.811, 1.453, 18.091], [5.251, 3.674, 15.026], [0.082, 9.982, 15.272], [1.362, 7.453, 16.843], [6.754, 4.13, 18.721], [5.556, 2.094, 15.567], [6.221, 8.738, 14.972], [9.08, 4.822, 15.991], [4.025, 7.341, 15.763], [8.984, 2.864, 19.749], [10.269, 5.178, 20.396], [5.772, 0.104, 13.428], [8.05, 3.516, 16.019], [6.022, 7.372, 17.759], [2.536, 0.542, 12.929], [8.075, 6.229, 15.826], [1.826, 3.01, 11.859], [10.025, 7.808, 20.406], [0.177, 9.972, 12.487], [1.961, 5.91, 14.482], [1.102, 2.75, 20.048], [9.323, 10.345, 16.605], [1.07, 0.123, 13.884], [5.904, 0.151, 18.635], [9.058, 6.205, 20.765], [8.284, 0.709, 15.174], [7.698, 9.602, 16.891], [5.973, 8.583, 13.168]]}, "structure_after_r2SCAN": {"cell_angstrom": [10.5, 10.5, 30.0], "elements": "Si Si O O Si O O Si O Si Si Si O O O O Si Si O O O O Si O O O O O Si O Si O O O O O Si O Si O Si O O O O O O O O O Si O Si Si Si Si O Si O O O O O Si Si O O O O O O Si O O O O O O Hf O O O O O Hf O O Hf O Hf O O Hf O O O Hf Hf O Hf Hf O O Hf O O O O Hf Hf O Hf Hf Hf O O O O Hf O O O O O O O Hf O Hf Hf O O Hf O O O O Hf Hf Hf O Hf O O W O V O O O O O V O O O O O O O O O O O O O W V V V O O V", "tags": "10011110111001011101001010100101101010011100011111101000111000010011101011221221211222222111112112122221121222212121111222111111212221212121112211111111111111111111111111111", "positions_angstrom": [[6.806, 5.46, 12.943], [10.06, 7.42, 6.169], [2.42, 7.739, 7.307], [3.738, 8.327, 9.679], [8.241, 2.45, 11.078], [0.665, 3.415, 9.394], [6.108, 5.824, 9.589], [6.4, 3.985, 6.715], [4.447, 1.958, 11.861], [2.843, 1.669, 11.727], [6.398, 4.547, 20.299], [7.18, 6.887, 5.862], [9.618, 8.591, 7.221], [4.59, 8.473, 12.208], [2.889, 2.609, 8.231], [0.691, 9.572, 9.891], [0.523, 3.552, 11.01], [7.51, 5.003, 9.355], [6.654, 5.325, 5.773], [0.167, 5.106, 11.356], [2.307, 5.9, 5.512], [6.117, 7.909, 5.132], [4.943, 5.305, 10.61], [0.992, 3.598, 6.705], [4.2, 4.091, 9.86], [8.722, 7.001, 5.303], [9.983, 7.673, 11.361], [6.251, 1.048, 8.279], [8.091, 9.01, 7.585], [5.729, 4.868, 11.911], [3.432, 8.661, 8.157], [2.373, 0.984, 10.341], [7.114, 9.71, 19.489], [0.709, 1.144, 8.153], [7.676, 3.788, 10.398], [4.889, 4.062, 7.285], [9.423, 6.161, 11.202], [2.571, 5.163, 7.986], [4.986, 8.916, 5.757], [2.012, 8.175, 11.682], [1.62, 0.188, 9.144], [8.272, 1.278, 9.97], [0.806, 8.001, 5.265], [0.138, 6.085, 6.93], [6.625, 2.439, 6.134], [7.65, 4.892, 21.312], [5.998, 0.186, 10.751], [8.259, 5.819, 12.311], [7.352, 8.702, 12.288], [8.754, 5.993, 9.708], [3.501, 7.847, 11.191], [2.778, 10.134, 8.15], [0.581, 8.866, 11.366], [1.266, 2.675, 8.04], [3.678, 4.028, 8.351], [6.469, 0.862, 6.654], [3.753, 6.266, 11.096], [5.816, 1.097, 12.095], [6.739, 4.245, 14.012], [7.447, 4.266, 7.914], [7.717, 10.283, 6.598], [4.834, 8.659, 7.363], [3.55, 8.438, 5.07], [7.034, 0.343, 9.524], [1.484, 5.181, 6.76], [7.299, 7.582, 7.348], [9.767, 2.667, 11.569], [7.714, 9.443, 9.084], [7.148, 2.031, 12.207], [5.354, 0.035, 5.729], [6.169, 6.772, 13.678], [2.321, 7.546, 5.692], [2.651, 1.13, 21.373], [3.786, 3.758, 14.442], [3.751, 4.627, 24.932], [6.196, 8.121, 24.98], [5.289, 10.367, 17.228], [6.516, 6.37, 23.168], [7.633, 1.122, 23.448], [9.863, 4.749, 17.588], [3.795, 6.366, 22.972], [5.469, 5.941, 20.274], [2.405, 8.113, 21.339], [9.05, 9.869, 22.971], [7.633, 4.621, 23.454], [9.004, 8.122, 24.929], [3.75, 1.122, 24.923], [2.384, 8.119, 23.45], [6.191, 1.117, 24.973], [1.541, 4.428, 18.758], [8.274, 6.537, 19.386], [4.737, 0.742, 19.779], [8.798, 9.874, 20.875], [7.743, 8.056, 21.364], [8.997, 1.124, 24.924], [10.425, 0.396, 20.501], [8.281, 3.203, 18.104], [10.298, 6.369, 24.557], [2.349, 9.576, 19.119], [2.384, 4.621, 23.454], [5.049, 9.867, 24.552], [6.515, 2.872, 23.166], [1.27, 9.87, 23.17], [6.513, 7.688, 19.696], [10.214, 9.321, 17.835], [6.195, 4.616, 24.984], [1.061, 1.837, 14.349], [9.043, 2.875, 22.972], [5.047, 6.368, 24.56], [2.381, 1.121, 23.452], [3.794, 2.877, 22.973], [1.048, 8.212, 18.977], [7.636, 8.119, 23.453], [3.505, 2.898, 20.688], [1.265, 6.369, 23.163], [1.773, 3.927, 16.748], [9.62, 1.54, 17.481], [5.48, 5.0, 16.208], [10.128, 2.23, 21.115], [9.002, 4.627, 24.93], [3.797, 9.867, 22.967], [1.264, 2.87, 23.162], [2.218, 9.039, 14.427], [8.082, 1.114, 21.395], [3.358, 3.838, 18.93], [4.742, 8.323, 20.404], [6.555, 0.298, 15.536], [10.343, 4.604, 14.756], [10.296, 9.869, 24.559], [3.532, 6.501, 20.807], [0.946, 8.117, 24.98], [0.94, 1.121, 24.981], [5.046, 2.87, 24.558], [5.429, 3.372, 20.766], [0.944, 4.617, 24.98], [2.136, 6.411, 19.232], [3.753, 8.12, 24.922], [3.423, 9.866, 20.743], [10.295, 2.87, 24.556], [6.244, 6.934, 15.992], [2.786, 4.705, 21.371], [1.738, 3.883, 14.898], [6.52, 9.868, 23.16], [9.043, 6.372, 22.971], [2.446, 7.535, 15.393], [6.91, 1.682, 18.182], [5.385, 3.763, 15.068], [0.183, 10.103, 15.291], [1.514, 7.588, 16.897], [6.882, 4.361, 18.773], [5.695, 2.183, 15.59], [6.384, 8.808, 14.989], [9.195, 4.932, 15.995], [4.159, 7.431, 15.771], [9.125, 3.094, 19.799], [10.384, 5.431, 20.45], [5.807, 0.136, 13.428], [8.152, 3.636, 16.067], [6.189, 7.543, 17.774], [2.62, 0.566, 12.895], [8.191, 6.338, 15.791], [1.884, 3.036, 11.813], [10.132, 8.056, 20.457], [0.254, 9.989, 12.537], [2.052, 6.02, 14.529], [1.24, 2.993, 20.108], [9.419, 10.499, 16.655], [1.172, 0.184, 13.927], [6.002, 0.365, 18.665], [9.16, 6.441, 20.813], [8.396, 0.771, 15.143], [7.783, 9.812, 16.978], [6.07, 8.631, 13.188]]}, "run_times": ["melt and quench of 2 cells with the learned potential PET-MAD, 64 runs (173 atoms): 3,516 to 6,441 s each on 4 vCPUs (AMD EPYC).", "r²SCAN relaxation, 128 runs (173 atoms): 107 to 1,546 s each on 16 vCPUs (AMD EPYC, Intel Xeon).", "HSE06 single point, 4 runs (173 atoms): 647 to 3,188 s each on 16 vCPUs (AMD EPYC, Intel Xeon)."]}